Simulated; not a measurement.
{"formula": "AgCuZnGeTe4", "space_group": "I-4", "property": "plasma frequency and Fermi velocity", "method": {"name": "r²SCAN+rVV10", "program": "The DFT code and BoltzTraP2 26.3.1", "known_error": "In our tests on 28 metals, its plasma frequencies missed the measured ones by 13% in the median and were mostly too high, most of all in the magnets Fe and FeSn, at 1.7 and 2.6 times the measured."}, "notes": ["BoltzTraP2 interpolated the bands from 2795 irreducible k-points. The sums over the Fermi surface are at 300 K, without spin–orbit coupling. The plasma frequency is Drude's, unscreened. All electrons are taken to have one mean free path λ, which isn't calculated. Correlations that make electrons heavier are left out.", "The remaining notes are on the crystal's structure and ground state.", "r²SCAN+rVV10 puts Cu's and Ag's filled d levels too high, so such a compound's gap is typically 0.6 to 1.1 eV too narrow, and can close."], "caution": "Some of these results are doubtful; see the notes after them.", "values": {"plasma_frequency_eV": 0.53, "rms_fermi_velocity_1e5_m_per_s": 2.86, "resistivity_times_mean_free_path_1e-16_ohm_m2": 535, "lowest_plasma_frequency_eV": 0.51, "highest_plasma_frequency_eV": 0.54, "resistivity_times_mean_free_path_along_best_axis_1e-16_ohm_m2": 531, "resistivity_times_mean_free_path_along_worst_axis_1e-16_ohm_m2": 542}, "structure": {"cell": {"a": 6.098, "c": 12.204}, "sites": [["Ag", "2a", 0, 0, 0], ["Cu", "2b", 0, 0, 0.5], ["Zn", "2c", 0, 0.5, 0.25], ["Ge", "2d", 0, 0.5, 0.75], ["Te", "8g", 0.2345, 0.2393, 0.6236]], "relaxed_in": "r²SCAN+rVV10", "starting_structure": "a calculated one from the Open Quantum Materials Database"}, "ground_state": {"method": "r²SCAN+rVV10", "program": "dft", "energy_above_hull_meV_per_atom": 25, "magnetic_order": "none"}, "notes_on_the_results": {"notes": ["The plasma frequency is 0.54 eV in the ab plane and 0.51 along c, with a root mean square of 0.53.", "The resistivity times λ is 531 × 10⁻¹⁶ Ω m² in the ab plane and 542 along c, with a harmonic mean of 535.", "In this method it has few carriers, whose number rests on a slight overlap of the bands, so these figures are only rough."]}, "run_times": {"this_property": ["r²SCAN+rVV10 single point with band energies, 8 runs (8 atoms, 200 k-points): from 10 s (bands at 67 k-points) to 72 s (bands at 1,397 k-points) on 16 vCPUs (AMD EPYC), summing to 4.5 min.", "BoltzTraP2, band interpolation and Boltzmann transport, 4 runs (8 atoms, 4 bands): from 2 s (67 irreducible k-points) to 48 s (2,795 irreducible k-points) on 4 vCPUs (AMD EPYC), summing to 55 s.", "Together these used 75 vCPU-minutes."]}}